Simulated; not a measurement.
{"formula": "Ag2TeF6", "space_group": "P4_2/mnm", "property": "band gap under pressure", "method": {"name": "r²SCAN, from cells of slightly less and more volume with the shape and atoms relaxed, at 0 K", "program": "dft", "known_error": "In our tests of r²SCAN on nine mostly stiff crystals without moments, the gap's dE/d ln V was on average 1.0 eV from the measured one and its dE/dP 7 meV per GPa, though a soft crystal's error per GPa can be many times that."}, "notes": ["The slopes leave out spin–orbit coupling, which can change them.", "The remaining notes are on the crystal's structure and ground state.", "r²SCAN puts Cu's and Ag's filled d levels too high, so such a compound's gap is typically 1 to 2 eV too narrow, and can close."], "caution": "Some of these results are doubtful; see the notes after them.", "values": {"gap_slope_with_pressure_meV_per_GPa": -39.4, "gap_slope_with_log_volume_eV": 1.76, "least_direct_gap_slope_with_log_volume_eV": null, "hydrostatic_bulk_modulus_GPa": 44.7}, "structure": {"cell": {"a": 5.33, "c": 10.876}, "sites": [["Ag", "4e", 0, 0, 0.3356], ["Te", "2a", 0, 0, 0], ["F", "4f", 0.2758, 0.2758, 0], ["F", "8j", 0.3163, 0.3163, 0.3567]], "relaxed_in": "r²SCAN", "starting_structure": "a calculated one from the Open Quantum Materials Database"}, "ground_state": {"method": "r²SCAN", "program": "dft", "energy_above_hull_meV_per_atom": 91, "band_gap_eV": 2.92, "band_gap_with_spin_orbit_eV": 2.82, "magnetic_order": "none"}, "notes_on_the_results": {"notes": ["With 2% less and more volume (steps of 0.02 in ln V), and the shape and atoms relaxed, the pressure changes by +0.93 and −0.85 GPa, which is a bulk modulus of 44.7 GPa. Each 1% of volume changes a by 0.57% and c by −0.13%.", "The r²SCAN gap changes by −39 meV when squeezed and by +31 meV when stretched, so dE/d ln V is 1.76 eV and dE/dP is −39.4 meV per GPa.", "The least direct gap changes by −26 meV when squeezed and by +10 meV when stretched. Those make no single slope. The squeezed side alone gives a dE/d ln V of 1.28 eV and the stretched side 0.50, and neither counts as a result.", "Its elastic constants didn't settle whether the structure is mechanically stable, and these results are for it with its symmetry kept."]}, "run_times": {"this_property": ["r²SCAN relaxation in a fixed cell, 7 runs (18 atoms, 128 k-points): from 9 s (1 step) to 15 s (4 steps) on 16 vCPUs (AMD EPYC), summing to 77 s.", "r²SCAN single point with band energies, 3 runs (18 atoms, 36 k-points, bands at 16 k-points): 15 to 19 s each on 4 vCPUs (AMD EPYC), summing to 52 s.", "Together these used 24 vCPU-minutes."]}}